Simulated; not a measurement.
{"formula": "Sr4Cu3Zn", "space_group": "Pmm2", "property": "orbital make-up of the electronic states", "method": {"name": "r²SCAN, with Löwdin's projections of the states", "program": "our DFT code", "known_error": "In our tests on 61 crystals, our DFT code and VASP agreed within 0.05 eV on a centre and 1 point on a share nine times in ten, but another choice of orbitals often changes a share by 10 to 60% of itself, and typically moves a centre by 0.1 eV, or by 0.3 for an early metal's d and 0.7 for a metal's p."}, "notes": ["Our DFT code projects the states on free atoms' orbitals, made orthogonal by Löwdin's method, and our own script averages over energy, so counts and shares are approximate.", "A shell's centre is the mean energy of the middle 80% of its filled states, over all its element's atoms, and its marks are the means around their 10% and 90% points. Its count includes its share of the bonds, so a formally empty shell has one too.", "In our tests against measurement (in arXiv:1505.05245 and arXiv:2007.11150), r²SCAN put the d states of Zn and Cd 1.6 to 3.2 eV too high.", "Energies are from the Fermi level, and states are counted down to −12 eV, or −17 for Zn 3d. A shell may have gaps between its marks, so its centre is a mean and needn't be a level. Weight in a distant band can pull a mark far out, and the centre too.", "Densities of states are of both spins, and are converged to about 5%, except beside narrow peaks and in dips. Those at the Fermi level are averaged over about 0.1 eV, so beside a steep edge they take in its tail.", "The rest of the states lies in shells that aren't named, such as most elements' outer s, or in no orbital, as between the atoms. Most metals' empty p shells aren't projected on, so their neighbours' counts and shares take in part of that weight.", "The empty d shell of Sr is projected on for the shares, and not for the counts.", "The d shell of Sr is wide enough to take in part of the neighbours' states, so its weight at the Fermi level can be too high."], "values": {"filled_shells": {"Cu 3d": {"electrons_per_atom": 9.9, "centre_eV": -2.93, "lower_mark_eV": -3.4, "upper_mark_eV": -2.4}, "Zn 3d": {"electrons_per_atom": 10.0, "centre_eV": -7.41, "lower_mark_eV": -7.5, "upper_mark_eV": -7.4}}, "states_at_the_fermi_level_per_eV_per_atom": 0.6, "mean_states_per_eV_per_atom_in_ranges_from_the_fermi_level": {"−1.5 to 0 eV": 0.42, "−0.3 to 0 eV": 0.55, "0 to 0.3 eV": 0.62, "0 to 1.5 eV": 0.98}, "shares_at_the_fermi_level_percent": {"Sr 4d": 58, "Cu 3d": 4, "the rest": 38}, "states_at_the_fermi_level_per_eV_per_atom_of_its_element": {"Sr 4d": 0.69, "Cu 3d": 0.058, "Zn 3d": 0.007}}, "structure": {"cell": {"a": 4.512, "b": 4.417, "c": 11.674}, "sites": [["Sr", "1a", 0, 0, 0], ["Sr", "1b", 0, 0.5, 0.2868], ["Sr", "1c", 0.5, 0, 0.5035], ["Sr", "1d", 0.5, 0.5, 0.7777], ["Cu", "1a", 0, 0, 0.6893], ["Cu", "1b", 0, 0.5, 0.5912], ["Cu", "1c", 0.5, 0, 0.1945], ["Zn", "1d", 0.5, 0.5, 0.0895]], "relaxed_in": "r²SCAN", "starting_structure": "a calculated one from the Alexandria database"}, "ground_state": {"method": "r²SCAN", "program": "our DFT code", "energy_above_hull_meV_per_atom": 34, "magnetic_order": "none"}, "notes_on_the_results": {"notes": ["Within 1.5 eV of the Fermi level the density of states, per eV and atom and averaged over about 0.1 eV, is highest (1.26) at +1.30 eV. Within 1.5 eV of the Fermi level it is lowest (0.21) at −1.35 eV."]}, "run_times": {"this_property": ["Our DFT code, r²SCAN single point with density of states, 2 runs (8 atoms, 192 k-points, 1,350-point k-mesh for the density of states): 42 to 50 s each on 16 vCPUs (AMD EPYC).", "Of these, the runs added for the analysis of the shells (methods run: r²SCAN) used 11 vCPU-minutes.", "Of these, the runs added for the analysis of the Fermi level (methods run: r²SCAN) used 13 vCPU-minutes.", "A calculation may also rest on runs that weren't added for it."]}}